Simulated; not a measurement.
{"formula": "Ge", "space_group": "P6_3/mmc", "property": "point defect", "of": {"defect": "Ga on Ge's site", "site": ["Ge", "4f", "1/3", "2/3", 0.1559]}, "method": {"name": "HSE06 supercell at one k-point, with the atoms held where r²SCAN left them after a search in PBEsol, and corrected for its size", "program": "VASP 6.6.1, with our DFT code for the band gap and the permittivities, and pydefect 0.10.1 for the correction", "known_error": "Only two deep acceptors' levels were checked, which were 0.06 and 0.13 eV deeper than measured."}, "notes": ["Charges from +1 to −1 were calculated, in a supercell of 56 atoms whose images lie 10.6 Å apart. There, at one mean-value k-point, away from Γ, VASP relaxed eight defect structures with PBEsol, and then, with r²SCAN, the best at each charge that the defect held. A relaxation stops, often at its first step in the second functional, once it is predicted to gain under 4 meV more in the first or 8 meV in the second, and that gain is counted. One that runs out of steps may have up to 50 meV left. The size correction (after Kumagai and Oba) uses a static permittivity of 14.6 to 15.7 by axis, from our DFT code's perturbation theory with r²SCAN. That functional gives this crystal a direct gap of only 0.27 eV, so the permittivity is a rough one, from a coarse k-mesh that avoids the points of high symmetry. Of two sites it is on the one that is lowest at a charge of −1, by 0.00 eV in PBEsol. Its other charges were started only there, and on another site its levels may differ.", "Only the nearest neighbours are listed, so longer bonds may be left out.", "A shallow level's depth isn't the hybrid's own, since the model takes its mass and permittivity from the study in r²SCAN."], "caution": "The crystal's structure or ground state is in some doubt; see the notes after the results.", "structure": {"cell": {"a": 4.004, "c": 13.144}, "sites": [["Ge", "4e", 0, 0, 0.0932], ["Ge", "4f", "1/3", "2/3", 0.1559]], "relaxed_in": "r²SCAN", "starting_structure": "a calculated one from the Materials Project"}, "values": {"host_band_gap_eV": 0.57, "stable_charges": [0, -1], "transition_levels": [{"charges": "0/-1", "above_valence_band_eV": 0.02, "below_conduction_band_eV": 0.55, "kind": "shallow acceptor"}]}, "measured": ["Measured on Ge (Fd-3m): defect level above the valence band 11 meV (for Ga, acceptor, approximate).", "Measured on Ge (Fd-3m): defect level above the valence band 10.97 meV (single crystal, for Ga, acceptor).", "Measured on Ge (Fd-3m): defect level above the valence band 11.3 meV (for Ga, acceptor).", "Measured on Ge (diamond, Fd-3m): defect level above the valence band 0.0108 eV (for Ga, acceptor).", "Measured on Ge (Fd-3m): defect level above the valence band 0.011 eV (for Ga, shallow acceptor)."], "ground_state": {"method": "r²SCAN", "program": "our DFT code", "energy_above_hull_meV_per_atom": 8, "magnetic_order": "none"}, "notes_on_the_results": {"notes": ["VASP then ran HSE06 on two of the defect's structures and on the perfect cell, with the atoms held. Those are the states that were stable in r²SCAN or might become so, and the hybrid hasn't tested any other charge. The valence-band top is the perfect cell's highest level, moved by r²SCAN's step from its k-point to the true top, and the gap of 0.6 eV is HSE06's by our DFT code.", "As the Fermi level rises through the gap, the defect's charge goes from 0 to −1. (0/−1) is shallow: no deeper state of its hole was found, and a hydrogen-like model with a calculated band mass of 0.36 free-electron masses binds it by roughly 0.022 eV. No positive state was found to be stable in the gap.", "Counting from the valence-band top, the study from r²SCAN's energies, in the same gap, has (0/−1) shallow, about 0.022 eV from the valence-band top by a hydrogen-like model.", "At a charge of −1, it has 4 Ge at 2.42 to 2.45 Å, where Ge had 4 Ge at 2.46 Å.", "The remaining notes are on the crystal's structure and ground state.", "Another structure of this formula, a measured one (COD 9011999) in space group Fd-3m, lies 7 meV per atom below the crystal.", "In r²SCAN, a gap as narrow as this crystal's is often half the real one, or less."]}, "run_times": {"this_property": ["Our DFT code, r²SCAN single point (8 atoms, 72 k-points): 5 s on 4 vCPUs (AMD EPYC).", "Our DFT code, HSE06 single point with band energies, 2 runs (8 atoms, 98 k-points): 35 s (bands at 1 k-point) and 49 s (bands at 3 k-points) on 16 vCPUs (AMD EPYC).", "Our DFT code, r²SCAN single point with band energies (8 atoms, 147 k-points, bands at 4 k-points): 6 s on 4 vCPUs (AMD EPYC).", "Our DFT code, r²SCAN DFPT permittivity and Born charges with their ground state (8 atoms, 72 k-points): 4.7 min on 4 vCPUs (AMD EPYC).", "Our DFT code, r²SCAN DFPT Γ-point phonons with their ground state (8 atoms, 72 k-points): 3.4 min on 16 vCPUs (AMD EPYC).", "pydefect, finite-size charge corrections, 9 runs: 2 to 3 s each on 4 vCPUs, summing to 24 s.", "Its runs, timed or not, include those on the perfect crystal, and the semilocal search for the defect's structures."]}}